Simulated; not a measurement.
{"formula": "La2Pt3Zn2", "space_group": "Cmcm", "property": "optical response and colour of a metal", "method": {"name": "r²SCAN", "program": "dft", "known_error": "In our tests on 21 metals, its reflectance near 633 nm missed the measured one by 4 percentage points in the median, but by 19 to 28 in copper, TiN and AuAl₂, and in an earlier test by 38 in VN."}, "notes": ["The spectrum is that of independent particles, without local fields or spin–orbit coupling. The free electrons' damping isn't calculated, but taken as 0.1 eV. The transitions between bands are smeared by 0.1 eV, and their lifetimes, which would smooth peaks and dips, are left out.", "A reflectance is a flat surface's at normal incidence, and the colour is that of its mirror reflection in daylight. They and ε are means over polarisations. The film is free-standing and has that mean ε, and the sunlight is AM1.5G. The sphere is far smaller than the wavelength, and a value for a range is a mean over photon energy. The dip is the lowest clear local minimum from 390 to 750 nm, and its place is only rough.", "r²SCAN misplaces the f levels of La, so the transitions from or to them are unreliable.", "The lowest plasmon is taken as the first energy at which ε₁ rises through zero with an ε₂ under 2, or under 5 if that zero is sharp. The strongest peak of energy loss can lie far higher. Over 8 eV ε₁ often grazes zero, so the plasmon can be many eV wide, and another zero could have counted. Its energy hasn't been tested against measurement."], "structure": {"cell": {"a": 4.13, "b": 19.007, "c": 7.491}, "sites": [["La", "4c", 0, 0.0634, 0.25], ["La", "4c", 0, 0.8474, 0.25], ["Pt", "4c", 0, 0.2257, 0.25], ["Pt", "8f", 0, 0.4334, 0.0538], ["Zn", "8f", 0, 0.3046, 0.5561]], "relaxed_in": "r²SCAN", "starting_structure": "a calculated one from the Alexandria database"}, "values": {"unscreened_plasma_energy_of_free_electrons_eV": 2.96, "least_unscreened_plasma_energy_over_polarisations_eV": 2.84, "polarisation_of_plasmon_and_onset": "along a", "lowest_plasmon_eV": 12.67, "interband_onset_eV": null, "reflectance_percent": {"450 nm": 48, "550 nm": 46, "633 nm": 56, "650 nm": 58}, "permittivity_at_633_nm": {"ε1": -3.1, "ε2": 18}, "dip_in_reflectance": {"wavelength_nm": 510, "reflectance_percent": 45}, "interband_ε2": {"0.5 eV": 69, "0.75 eV": 44, "1 eV": 38, "1.25 eV": 34, "1.5 eV": 26, "2 eV": 17, "3 eV": 15, "5 eV": 6.8}, "plasmonic_quality_−ε1/ε2_at_633_nm": 0.17, "colour_CIELAB": {"L*": 75, "a*": 7, "b*": 0, "C*": 7}, "sunlight_absorbed_by_an_opaque_piece_percent": 43, "daylight_through_a_10_nm_film_percent": 30, "width_of_hyperbolic_range_eV": 0.0, "absorption_of_a_small_sphere_in_water_um2_per_um3": {"400 to 700 nm": 16, "700 to 1350 nm": 4.8}, "mean_interband_ε2_from_800_to_2500_nm": 40}, "ground_state": {"method": "r²SCAN", "program": "dft", "energy_above_hull_meV_per_atom": 0, "magnetic_order": "none"}, "notes_on_the_results": {"notes": ["The free electrons' plasma energy is 2.96 eV (3.2 along a, 2.8 along b and 2.9 along c). The plasmon is given for light polarised along a, where the crystal conducts best. That polarisation's ε₁ first rises through zero at 2.15 eV, but with an ε₂ of 8.8 that is too damped to count as a plasmon. The lowest zero that is sharp, or has little loss, is the plasmon at 12.67 eV.", "For light polarised along a, the ε₂ of the transitions between bands is already over 1 at 0.3 eV, the lowest energy that is looked at, so no onset is given. A clear window, in which it stays under 1 just above the plasmon, is looked for only where the plasmon lies under 5 eV.", "At 633 nm, depending on the polarisation, it reflects 55% along a, 54% along b and 59% along c, a contrast of 6 points by the unrounded values.", "The absorption of a small sphere of it in water has no strong, clear peak between 0.5 and 5 eV, but rises to 77 μm² per μm³ by 5 eV. The sphere's plasmon needs ε₁ near −3.5 and a small ε₂.", "From 0.36 eV to 1.91 eV, ε₁ is negative for one polarisation and positive for another, and that is the widest of several such stretches. But to count as hyperbolic it has to be larger in size than ε₂ in both, and no such range is 0.05 eV wide. Within that stretch it comes nearest at 1.55 eV, where ε is −7.9 + 25i along a, −7.2 + 26i along b and 8.5 + 27i along c."]}, "run_times": {"this_property": ["r²SCAN single point with independent-particle optics (14 atoms, 240 k-points, 120-point k-mesh for the optics, 265 bands, k·p interpolation between the k-points): 4.0 min on 4 vCPUs (AMD EPYC)."]}}